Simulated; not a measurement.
{"formula": "LiAlOS", "space_group": "Pmc2_1", "property": "electric field gradients and quadrupole couplings", "method": {"name": "r²SCAN", "program": "dft", "known_error": "In our tests on 74 crystals, 83 quadrupole couplings of various elements lay typically 10% from the measured ones, and within 25% four times in five, though small ones can be far off."}, "notes": ["The gradients are for atoms at rest. Vzz is the tensor's principal value of largest size. A coupling is the size of eQVzz/h, for the isotope's tabulated quadrupole moment Q (Stone, IAEA, INDC(NDS)-0833, 2021).", "The remaining notes are on the crystal's structure and ground state.", "The gap in r²SCAN is typically 20 to 30% too narrow, by our tests."], "caution": "Some of these results are doubtful; see the notes after them.", "structure": {"cell": {"a": 3.56, "b": 6.443, "c": 5.272}, "sites": [["Li", "2a", 0, 0.2156, 0], ["Al", "2b", 0.5, 0.376, 0.4065], ["O", "2b", 0.5, 0.3867, 0.0718], ["S", "2a", 0, 0.188, 0.5264]], "relaxed_in": "r²SCAN", "starting_structure": "a calculated one from the Open Quantum Materials Database"}, "values": {"sites": {"Li": {"Vzz_1e21_V_per_m2": -0.064, "asymmetry": 0.98, "isotope": "7Li", "quadrupole_coupling_size_MHz": 0.062, "highest_NQR_line_MHz": 0.036}, "Al": {"Vzz_1e21_V_per_m2": -2.12, "asymmetry": 0.33, "Vzz_axis": "at 31° to its shortest bond (to O)", "isotope": "27Al", "quadrupole_coupling_size_MHz": 7.53, "highest_NQR_line_MHz": 2.21}, "O": {"Vzz_1e21_V_per_m2": 2.8, "asymmetry": 0.47, "isotope": "17O", "quadrupole_coupling_size_MHz": 1.73, "highest_NQR_line_MHz": 0.499}, "S": {"Vzz_1e21_V_per_m2": -5.08, "asymmetry": 0.62, "isotope": "33S", "quadrupole_coupling_size_MHz": 8.52, "highest_NQR_line_MHz": 4.52}}}, "ground_state": {"method": "r²SCAN", "program": "dft", "energy_above_hull_meV_per_atom": 71, "magnetic_order": "none"}, "notes_on_the_results": {"notes": ["By Löwdin's projections, Al's p orbital along the axis of Vzz holds 0.43 electrons, and the two across it 0.50 each on average. These counts move charge from anions to cations, so they compare only between sites with like neighbours, and to about 0.03 electron. In our tests an imbalance of under 0.2 electron followed the gradient poorly.", "Where the asymmetry is near 1, Vzz's sign and axis say little."]}, "run_times": {"this_property": ["r²SCAN single point with electric field gradients (8 atoms, 320 k-points): 8 s on 4 vCPUs (Intel Xeon).", "r²SCAN single point (8 atoms, 320 k-points): 20 s on 4 vCPUs (Intel Xeon).", "Together these used 1.9 vCPU-minutes."]}}